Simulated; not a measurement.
{"formula": "SrScAs", "space_group": "I4/mmm", "property": "Bader charges", "method": {"name": "r²SCAN+rVV10, with Bader's analysis of the density", "program": "our DFT code", "known_error": "In our tests on over 100 crystals, our DFT code's and VASP's mean charges of an element differed by 0.01 e in the median, and by about 0.3 e at most, in perchlorates, where our DFT code's match a calculation with all the electrons."}, "notes": ["A Bader charge is not an oxidation state: in a salt it's usually smaller, and in an alloy it also counts how the atoms share the space.", "Our own script averages the atoms' charges, and gives any maximum of the density on a bond between two like atoms of a non-metal or metalloid to those atoms.", "Electrons between the atoms, as in an electride, count as an atom's unless the density has a maximum there.", "The remaining notes are on the crystal's structure and ground state.", "r²SCAN+rVV10 can give a metal moments that are too large, or that the real one lacks, and can choose the wrong order."], "structure": {"cell": {"a": 4.414, "c": 15.978}, "sites": [["Sr", "4e", 0, 0, 0.1749], ["Sc", "4c", 0, 0.5, 0], ["As", "4e", 0, 0, 0.3803]], "relaxed_in": "r²SCAN+rVV10", "starting_structure": "a calculated one from the Alexandria database"}, "values": {"mean_charges_e": {"Sr": 1.28, "Sc": 0.84, "As": -2.12}, "mean_basin_volumes_Å3": {"Sr": 21.2, "Sc": 17.7, "As": 38.9}}, "ground_state": {"method": "r²SCAN+rVV10", "program": "our DFT code", "energy_above_hull_meV_per_atom": 40, "magnetic_order": "ferromagnetic"}, "run_times": {"this_property": ["Our DFT code, r²SCAN+rVV10 single point with Bader charges (6 atoms, 576 k-points, spin-polarised): 45 s on 4 vCPUs (AMD EPYC)."]}}